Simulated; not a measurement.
{"formula": "Sc4CoPd2Ag", "space_group": "R-3m", "property": "magnetic ground state among collinear orders", "method": {"name": "r²SCAN", "program": "dft", "known_error": "On metals of V to Ni other than oxides and halides in our tests, it told rightly whether a magnet has a net moment or is an antiferromagnet in 82 of 96, made strong magnets' net moments 14% too large on average, and gave moments to 13 of 22 that have no magnetic order. Its competing phases and elements may have used any of our builds. Put on one zero, their energies agreed within 0.13 meV per atom in nine of ten, but about one magnetic run in fifty ended in another state."}, "notes": ["The moments are spins alone, and a site's is that within a sphere whose radius is about 0.4 of its atom's shortest bond.", "A label such as Sc1 counts that element's sites, in the structure's order.", "r²SCAN puts the magnetic metals Cr, Fe and Co too low in energy beside many of their compounds, so one that has been made can seem unstable, most of all where that element is among its competing phases.", "Plain r²SCAN's moments in the antiferromagnetic metals that we tested were about right where the measured ones are large, but 1 to 2 μB too high where those are about 2 μB or less. Plain r²SCAN also gives moments, small or large, to many metals that have no magnetic order."], "caution": "Some of these results are doubtful; see the notes after them.", "structure": {"cell": {"a": 4.655, "c": 22.853}, "sites": [["Sc", "6c", 0, 0, 0.1195], ["Sc", "6c", 0, 0, 0.3705], ["Co", "3a", 0, 0, 0], ["Pd", "6c", 0, 0, 0.2498], ["Ag", "3b", 0, 0, 0.5]], "relaxed_in": "r²SCAN", "starting_structure": "a calculated one from the Alexandria database"}, "values": {"magnetic_order": "antiferromagnetic", "kind_of_order_is_decided_in_this_method": true, "net_moment_μB_per_formula_unit": 0.0, "site_moments_μB": {"Sc1": [0.07, -0.07], "Sc2": [0.14, -0.14], "Co": [1.46, -1.46], "Pd": [0.06, -0.06]}, "list_of_orders": [{"order": "the ground state's order (spins opposed in none of the Co–Co pairs at 4.66 Å and all at 8.08 Å)", "energy_meV_per_magnetic_atom": -29}, {"order": "spins opposed in 2/3 of the Co–Co pairs at 4.66 Å and 1/3 at 8.08 Å", "energy_meV_per_magnetic_atom": -27}, {"order": "spins opposed in 2/3 of the Co–Co pairs at 4.66 Å and 2/3 at 8.08 Å", "energy_meV_per_magnetic_atom": -11.7}, {"order": "parallel spins", "energy_meV_per_magnetic_atom": 0}]}, "ground_state": {"method": "r²SCAN", "program": "dft", "energy_above_hull_meV_per_atom": 34}, "notes_on_the_results": {"notes": ["By their coarse meshes of k-points, the list's energies can be several meV off.", "Spins are parallel out to 4.66 Å, and opposed in half of the Co–Co pairs at 8.07 Å and in half at 9.32 Å. The spins form alternating (001) layers, 7.6 Å apart.", "This is the lowest state found from five collinear starts. The list's distances and energies, per Co, are from rougher runs with fewer k-points, on the structure relaxed from parallel spins. With the full k-points, and relaxed only where that promised a gain, this state lies 35 meV per Co below parallel spins. Relaxing this order promised next to no gain, so its structure is the one to which the parallel start relaxed. The list leaves out the state without moments, which lies at +168."]}}